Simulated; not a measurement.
{"material": "A free film of cubic (fluorite, Fm-3m) CeO2 with (111) faces, 5 layers of cations thick, at its crystal's own lattice, with 1 × (O replaced by 2 Cl) on each face of the cell", "series": ["A free film of cubic (fluorite, Fm-3m) CeO2 with (111) faces, 5 layers of cations thick, at its crystal's own lattice, with both faces ended alike. What changes is the ending."], "method": "Plane-wave PAW DFT in VASP 6.6.1, with static nuclei and a 600 eV cutoff, on a neutral periodic film of Ce20O38Cl4 with 14 Å of vacuum and a dipole correction. It was cut from the crystal's r²SCAN+rVV10 structure (indexed on a cell of 5.427, 5.427 and 5.427 Å at 90.0°, 90.0° and 90.0°), with a face of 7.675 × 7.675 Å at 60.0°. Energies are on a 1×2 k-mesh that is shifted off Γ. Levels are on a 2×2 one with Γ, which can miss a band's edge, and so are HSE06's energies, as differences from r²SCAN+rVV10's. One-shot HSE06 is HSE06's energy and levels on r²SCAN+rVV10's orbitals, without self-consistency. There is no vibrational energy, substrate or electrode. The learned potential PET-MAD, with an electrostatic term of ours, relaxed 429 arrangements of a face on 1 cut of the crystal, with the inside held, and then 30 whole films. With its steps, r²SCAN+rVV10 relaxed 3 structures, and this is the lowest that keeps the phase. The others ended +0.09 and +0.18 eV from it. No larger cell was searched, and no other phase unless the film fell into it. Every atom was free, with no symmetry. The other functionals' values are single points on that structure and on its crystal's. By our own marks, a film keeps its phase if at most a twentieth of its middle layers' bonds break, as few are new, and as vectors they lie within 0.35 Å of the crystal's on average. A bond that moves by over 1.2 Å counts as broken.", "known_errors": ["We have no measured energy for this sort of ending.", "The crystals' ionisation energies in HSE06, one-shot or self-consistent, against 9 from photoemission on oxides and GaN: 7% off on average (our mark is 10%), and 3 are too large in size; the changes between them are 71% off (mark 50%), and 24 of 27 go the right way. This missed our marks.", "A search with twice the effort, from another seed, found a lower form, by over 0.02 J/m², in 3 of 34 films with an ending or moved ions that keep their phase. The largest gain was 0.09 J/m², or 8% of their mean surface energy.", "The records give the forms so found, but a film with no such start may have missed as much.", "In PBEsol, Quantum ESPRESSO's energies for each area differ from VASP's by 1.1% on average, in 82 of our bare films.", "On average over the 20 of our bare CeO2 films that had both, one-shot HSE06 differs from self-consistent HSE06 by 1.1% in the energy for each area, -0.05 eV (-0.7%) in the ionisation energy and +1.02 eV (+32.1%) in the gap."], "thickness_at_the_crystal's_density_nm": 1.57, "r²SCAN+rVV10_phase": "Of the 64 bonds that its middle has as cut, it has broken 0, and it has made 0 new. As vectors they lie 0.04 Å from the crystal's. The coordination there is 8.0. So it keeps its phase.", "energies": {"about": "The film's energy over that of its crystal and the gases, for the area of its two faces, so it's their mean. The cell takes up 4 HCl and gives off 2 H2O, as free molecules at 0 K.", "surface_energy_J_per_m2": {"r²SCAN+rVV10": 0.464, "r²SCAN": 0.323, "PBEsol": 0.329, "LDA": 0.411, "one-shot HSE06": 0.273, "spread_as_percent_of_the_main_value": 41}, "the_compound's_usual_phase": "cubic (fluorite, Fm-3m)", "the_film's_energy_over_that_phase's_crystal_and_the_gases_meV_per_cation": {"r²SCAN+rVV10": 147.6, "r²SCAN": 103.0, "PBEsol": 104.8, "LDA": 130.9, "one-shot HSE06": 86.9}, "coverage": "1.96 × (O replaced by 2 Cl) per nm²", "energy_of_the_change_from_the_bare_film_eV": {"for": "each (O replaced by 2 Cl)", "r²SCAN+rVV10": -1.883, "r²SCAN": -1.653, "PBEsol": -1.584, "LDA": -1.936, "one-shot HSE06": -1.687, "methods_agree_on_the_sign": "yes"}}, "r²SCAN+rVV10_stress": {"about": "The film's stress beyond its crystal's, as the mean of its two faces. It's positive where a face would shrink, and x is along the cell's first axis.", "surface_stress_N_per_m": {"xx": 0.02, "yy": 0.03, "xy": 0.0}}, "levels_eV": {"the_top's_vacuum_over_the_bottom's": {"r²SCAN+rVV10": 0.0, "r²SCAN": 0.0, "PBEsol": 0.0, "LDA": 0.0}, "about_the_edges": "Against the vacuum beside each face. The film's own edges are its last filled and first empty levels, wherever in the film they lie. The crystal's edges are those of the bulk, placed by the mean potential at the middle layers' cations, so they leave out surface states and confinement.", "the_film's_own_edges": {"r²SCAN+rVV10": {"top": {"ionisation_energy": 7.63, "electron_affinity": 5.91}, "bottom": {"ionisation_energy": 7.63, "electron_affinity": 5.91}, "gap": 1.72}, "one-shot HSE06": {"top": {"ionisation_energy": 8.15, "electron_affinity": 4.19}, "bottom": {"ionisation_energy": 8.15, "electron_affinity": 4.19}, "gap": 3.97}}, "the_crystal's_edges": {"r²SCAN+rVV10": {"top": {"ionisation_energy": 8.09, "electron_affinity": 5.92}, "bottom": {"ionisation_energy": 8.09, "electron_affinity": 5.91}, "gap": 2.18}, "one-shot HSE06": {"top": {"ionisation_energy": 8.64, "electron_affinity": 4.2}, "bottom": {"ionisation_energy": 8.64, "electron_affinity": 4.2}, "gap": 4.44}}, "change_in_the_crystal's_ionisation_energy_from_the_bare_film_as_the_faces'_mean": {"r²SCAN+rVV10": 1.42, "one-shot HSE06": 1.43, "methods_agree_on_the_sign": "yes"}}, "r²SCAN+rVV10_structure": {"about": "Coordinations are Hoppe's effective ones, with their weighted bond lengths. An anion's charge is Bader's, with its hydrogens'. A face's anions are those down to 1.2 Å under its outer layer of cations.", "space_group_within_0.05_A": "C2/m", "its_cut_leaves_two_like_faces": true, "the_crystal": {"coordination": 8.0, "bond_A": 2.35, "bader_charge_e": 2.39, "anions": ["8 O on 4 cations at 2.35 Å, -1.19 e"]}, "layers_of_cations_from_the_top": {"coordination": [6.9, 8.0, 8.0, 8.0, 6.9], "bond_A": [2.356, 2.349, 2.35, 2.349, 2.356], "bader_charge_e": [2.36, 2.39, 2.39, 2.39, 2.36]}, "spacings_between_them_A": [3.121, 3.135, 3.135, 3.12], "their_changes_from_the_crystal's_percent": [-0.4, 0.1, 0.1, -0.4], "each_face's_anions_and_any_foreign_ones_inside": {"top": ["2 Cl on 3 cations at 2.99 Å, -0.67 e", "3 O on 3 cations at 2.25 Å, -1.13 e", "4 O on 4 cations at 2.36 Å, -1.18 e"], "bottom": ["2 Cl on 3 cations at 2.99 Å, -0.67 e", "3 O on 3 cations at 2.25 Å, -1.13 e", "4 O on 4 cations at 2.36 Å, -1.18 e"]}, "cell_A": [[7.675, 0.0, 0.0], [3.837, 6.646, 0.0], [0.0, 0.0, 31.0]], "fractional_positions": {"Cl": "0.1670 0.1662 0.7736; 0.5001 0.4995 0.7594; 0.5008 0.9994 0.2406; 0.8337 0.3328 0.2264", "O": "0.9924 0.9915 0.7186; 0.5162 0.9916 0.7186; 0.9925 0.5154 0.7186; 0.6485 0.6476 0.6773; 0.2041 0.6477 0.6772; 0.6486 0.2032 0.6772; 0.1669 0.1662 0.6746; 0.8336 0.8328 0.6293; 0.3302 0.3292 0.6255; 0.3302 0.8400 0.6255; 0.8407 0.3294 0.6254; 0.4995 0.4999 0.5768; 0.5062 0.9967 0.5755; 0.9979 0.9957 0.5755; 0.9979 0.5058 0.5755; 0.6658 0.6641 0.5254; 0.6658 0.1695 0.5254; 0.1665 0.1664 0.5252; 0.1700 0.6648 0.5249; 0.8310 0.8342 0.4751; 0.8345 0.3325 0.4748; 0.3349 0.3296 0.4745; 0.3349 0.8349 0.4745; 0.4947 0.5023 0.4244; 0.0028 0.9932 0.4244; 0.0028 0.5034 0.4244; 0.5015 0.9990 0.4232; 0.1603 0.1695 0.3747; 0.6705 0.6590 0.3744; 0.6706 0.1698 0.3744; 0.1674 0.6660 0.3707; 0.8342 0.3326 0.3254; 0.7971 0.8511 0.3228; 0.3522 0.2956 0.3227; 0.3523 0.8515 0.3227; 0.4848 0.5073 0.2815; 0.0084 0.9835 0.2814; 0.0085 0.5074 0.2814", "Ce": "0.8506 0.3244 0.7022; 0.3253 0.8497 0.7021; 0.3253 0.3243 0.7021; 0.8336 0.8329 0.7007; 0.1708 0.6643 0.6018; 0.6652 0.6643 0.6016; 0.6652 0.1699 0.6016; 0.1669 0.1662 0.5994; 0.5016 0.9989 0.5002; 0.0004 0.5013 0.5000; 0.0004 0.9977 0.5000; 0.4993 0.5001 0.4997; 0.8339 0.3327 0.4006; 0.3356 0.3290 0.3983; 0.3357 0.8347 0.3983; 0.8302 0.8346 0.3982; 0.1672 0.6661 0.2993; 0.6757 0.1746 0.2978; 0.6757 0.6491 0.2978; 0.1505 0.1745 0.2978"}}, "run_times": ["a crystal's r²SCAN+rVV10 relaxation in VASP, with steps from PET-MAD (12 atoms): 352 s on 16 vCPUs (AMD EPYC).", "a search of the faces with the learned potential PET-MAD, 5 runs (60 to 62 atoms): 216 to 457 s each on 16 vCPUs (AMD EPYC, Intel Xeon).", "a film's r²SCAN+rVV10 relaxation in VASP, with steps from PET-MAD, 4 runs (60 to 62 atoms): 969 to 1,457 s each on 16 vCPUs (AMD EPYC).", "relaxations with the learned potential PET-MAD, 3 runs (60 to 62 atoms): 43 to 51 s each on 8 vCPUs (AMD EPYC, Intel Xeon).", "a film's single points in VASP, in r²SCAN+rVV10, r²SCAN, PBEsol and the LDA, with Bader's charges by critic2, 2 runs (60 to 62 atoms): 1,842 to 1,987 s each on 16 vCPUs (AMD EPYC, Intel Xeon).", "a film's one-shot HSE06 single point in VASP, after one in r²SCAN+rVV10 (62 atoms): 1,163 s on 32 vCPUs (AMD EPYC).", "a crystal's single points in VASP, in r²SCAN+rVV10, r²SCAN, PBEsol and the LDA, with Bader's charges by critic2 (12 atoms): 293 s on 8 vCPUs (AMD EPYC).", "a crystal's one-shot HSE06 single point in VASP, after one in r²SCAN+rVV10, 2 runs (12 atoms): 158 to 284 s each on 8 vCPUs (AMD EPYC).", "a crystal's single points in VASP, in r²SCAN+rVV10, r²SCAN, PBEsol and the LDA, with Bader's charges by critic2 (12 atoms): 230 s on 16 vCPUs (AMD EPYC).", "a film's one-shot HSE06 single point in VASP, after one in r²SCAN+rVV10 (60 atoms): 2,303 s on 16 vCPUs (Intel Xeon).", "a molecule's r²SCAN+rVV10 relaxation in VASP, and its single points in the other functionals, 2 runs (2 to 3 atoms): 239 to 457 s each on 16 vCPUs (AMD EPYC)."]}